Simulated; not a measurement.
{"formula": "SiC", "space_group": "F-43m", "property": "a dopant's or impurity's charge states, levels and formation energy", "of": {"defect": "interstitial N"}, "series": ["Guests between the atoms in SiC (F-43m)", "N between the atoms in different crystals"], "results": {"r²SCAN": {"method": {"name": "r²SCAN supercell at one k-point, searched from several starting structures in PBEsol, with more supplied afterwards, corrected for its size, and set against HSE06's band edges, with the energies of the states that are stable or nearly so from a larger supercell of 144 atoms", "program": "VASP 6.6.1 for the supercells and the alignment of the band edges, and our DFT code for the host's permittivities, gap in HSE06 and competing phases, with our own scripts for the search, the relaxations and the size correction", "known_error": "As it's run here, against 10 measured levels of interstitials (all in Si or Ge), this method was 0.08 eV off on average, or 7% of the gap (18% at worst), where guessing mid-gap is 27% off. Any that it didn't find in the gap (2) count as at its edge. That passed our mark. The tests of the method as it's run here weren't blind: the calculation, and our rules for which values count, were refined after results on those cases had been seen, though nothing was fitted to them. Formation energies were checked only for 8 interstitial 3d metals in Si, and were 0.43 eV (16%) from measured ones on average, and mostly too low.", "formation_energies": "They are VASP's, all raised by 0.11 eV, which is our DFT code's difference from it on single points at a charge of +1, each with its own elements. That is because VASP's PAW files here are lighter."}, "values": {"host_band_gap_in_HSE06_eV": 2.23, "stable_charges": [3, 2, 1, 0], "further_charges_may_be_stable": true, "transition_levels": [{"charges": "+3/+2", "above_valence_band_eV": 0.63, "below_conduction_band_eV": 1.6}, {"charges": "+2/+1", "above_valence_band_eV": 0.92, "below_conduction_band_eV": 1.31}, {"charges": "+1/0", "above_valence_band_eV": 1.25, "below_conduction_band_eV": 0.98}], "formation_energy_with_fermi_level_at_valence_band_top_eV": {"+3": 3.31, "+2": 3.93, "+1": 4.85, "0": 6.1, "-1": 8.46}, "formation_energy_with_fermi_level_in_mid_gap_eV": 5.96, "growth_for_these_energies": {"favours_the_defect": "most", "chemical_potentials_from_elements_at_0_K_eV": {"N": -1.79}, "in_equilibrium_with": ["elemental C", "solid Si₃N₄ from the Materials Project"]}, "unpaired_electrons": {"+3": 0, "+2": 1, "+1": null, "0": 1}, "capture_of_a_carrier": {"charge_before": 0, "captures": "hole", "zero_phonon_line_eV": 1.25, "relaxation_energy_eV": 0.41, "mean_phonon_energy_meV": 107, "huang_rhys_factor": 3.9, "classical_barrier_to_nonradiative_capture_eV": 0.42, "emission_peak_if_radiative_eV": 0.84, "emission_width_at_300_K_eV": 0.5}}, "bader_charges": {"method": "Bader's partition of r²SCAN's density in our DFT code, on VASP's structures and spins, in units of e. They are usually much smaller than formal charges.", "by_the_cell's_charge": {"+3": {"guest": -2.37, "nearest_neighbours": [{"element": "Si", "count": 4, "mean_charge": 2.94, "in_the_perfect_crystal": 2.89}]}, "+2": {"guest": -2.39, "nearest_neighbours": [{"element": "Si", "count": 4, "mean_charge": 2.94, "in_the_perfect_crystal": 2.89}]}, "+1": {"guest": -1.79, "nearest_neighbours": [{"element": "C", "count": 1, "mean_charge": -0.82, "in_the_perfect_crystal": -2.89}]}, "0": {"guest": -2.04, "nearest_neighbours": [{"element": "C", "count": 1, "mean_charge": -1.13, "in_the_perfect_crystal": -2.89}]}}}, "second_code": {"method": "Our DFT code repeated the stable states in r²SCAN as single points on VASP's structures and spins, with its own PAW files and its own energies of the elements. It then searched each for a lower electronic state, with the spin free and the atoms held. The structures, the band edges, any change in a larger supercell and any hydrogen-like estimate are taken from the first calculation, so those aren't checked.", "levels_above_valence_band": {"(+3/+2)": {"VASP_eV": 0.63, "dft_eV": 0.67, "difference_as_percent_of_the_gap": 1.8}, "(+2/+1)": {"VASP_eV": 0.92, "dft_eV": 0.94, "difference_as_percent_of_the_gap": 1.1}, "(+1/0)": {"VASP_eV": 1.25, "dft_eV": 1.25, "difference_as_percent_of_the_gap": 0.2}}, "formation_energy_from_the_elements_in_mid_gap": {"VASP_eV": 4.07, "dft_eV": 4.17, "difference_as_percent": 2.7}, "search_by_charge": {"+3": "It found no state more than 0.05 eV lower.", "+2": "It found no state more than 0.05 eV lower.", "+1": "It found no state more than 0.05 eV lower.", "0": "It found no state more than 0.05 eV lower."}}, "g0w0": {"method": "Our DFT code ran G₀W₀ from r²SCAN, without spin–orbit coupling, on the host's own cell, with a k-mesh of 6×6×6, and on the defect's closed shells, with the supercell's 72 sites and one k-point. A closed shell's quasiparticle gives the level with the atoms held, and our own code corrects that for the cell's size, taking its charge as a point. VASP's energy of the relaxation that follows is added where an electron leaves, and subtracted where one arrives. A level that takes several electrons at once is the mean of its steps. These levels weren't converged in the cell's size or checked against measurements, and a d or f level can depend strongly on the functional from which G₀W₀ starts.", "host's_gap_eV": 2.59, "levels": {"(+3/+2)": {"r²SCAN's_level_as_percent_of_HSE06's_gap": 28, "G₀W₀'s_level_above_its_valence_band_eV": 0.59, "as_percent_of_its_gap": 23, "steps": [{"from_charge": 3, "to_charge": 2, "G₀W₀'s_level_with_the_atoms_held_eV": 1.17, "r²SCAN's_relaxation_energy_eV": 0.51, "change_in_a_larger_supercell_eV": -0.07}]}}}}, "HSE06": {"method": {"name": "HSE06 supercell at one k-point, with the atoms relaxed from where r²SCAN left them after a search in PBEsol, and from the structures that were supplied afterwards, and corrected for its size, with r²SCAN's changes of energy in a larger supercell of 144 atoms", "program": "Our DFT code, after the semilocal runs in VASP 6.6.1, with our own scripts for the search, the relaxations and the size correction", "known_error": "As it's run here, against 9 measured levels of interstitials (all in Si or Ge), this method was 0.13 eV off on average, or 12% of the gap (28% at worst), where guessing mid-gap is 26% off. Any that it didn't find in the gap (2) count as at its edge. That missed our pass mark, since it lacked over a fifth of the levels. It gave no value for 1 more. The tests of the method as it's run here weren't blind: the calculation, and our rules for which values count, were refined after results on those cases had been seen, though nothing was fitted to them."}, "values": {"host_band_gap_eV": 2.23, "stable_charges": [3, 2, 1, 0, -1], "further_charges_may_be_stable": true, "transition_levels": [{"charges": "+3/+2", "above_valence_band_eV": 0.53, "below_conduction_band_eV": 1.69}, {"charges": "+2/+1", "above_valence_band_eV": 0.8, "below_conduction_band_eV": 1.43}, {"charges": "+1/0", "above_valence_band_eV": 1.12, "below_conduction_band_eV": 1.1}, {"charges": "0/-1", "above_valence_band_eV": 2.22, "below_conduction_band_eV": 0.01}], "capture_of_a_carrier": {"charge_before": 0, "captures": "hole", "zero_phonon_line_eV": 1.12, "relaxation_energy_eV": 0.44, "mean_phonon_energy_meV": 116, "huang_rhys_factor": 3.8, "classical_barrier_to_nonradiative_capture_eV": 0.26, "emission_peak_if_radiative_eV": 0.68, "emission_width_at_300_K_eV": 0.54}}}, "DD-RSH-CAM": {"method": {"name": "DD-RSH-CAM supercell at one k-point, with the atoms relaxed from where r²SCAN left them after a search in PBEsol, and also from where the other hybrid did, and from the structures that were supplied afterwards, and corrected for its size, with r²SCAN's changes of energy in a larger supercell of 144 atoms", "program": "Our DFT code, after the semilocal runs in VASP 6.6.1, with our own scripts for the search, the relaxations and the size correction", "known_error": "As it's run here, against 9 measured levels of interstitials (all in Si or Ge), this method was 0.23 eV off on average, or 20% of the gap (54% at worst), and mostly too high, where guessing mid-gap is 26% off. Any that it didn't find in the gap (2) count as at its edge. That missed our pass mark, since it lacked over a fifth of the levels. It gave no value for 1 more. The tests of the method as it's run here weren't blind: the calculation, and our rules for which values count, were refined after results on those cases had been seen, though nothing was fitted to them."}, "values": {"host_band_gap_eV": 2.44, "stable_charges": [3, 2, 1, 0, -1], "further_charges_may_be_stable": true, "transition_levels": [{"charges": "+3/+2", "above_valence_band_eV": 0.71, "below_conduction_band_eV": 1.73}, {"charges": "+2/+1", "above_valence_band_eV": 0.91, "below_conduction_band_eV": 1.53}, {"charges": "+1/0", "above_valence_band_eV": 1.29, "below_conduction_band_eV": 1.15}, {"charges": "0/-1", "above_valence_band_eV": 2.41, "below_conduction_band_eV": 0.04}], "capture_of_a_carrier": {"charge_before": 0, "captures": "hole", "zero_phonon_line_eV": 1.29, "relaxation_energy_eV": 0.45, "mean_phonon_energy_meV": 118, "huang_rhys_factor": 3.8, "classical_barrier_to_nonradiative_capture_eV": 0.4, "emission_peak_if_radiative_eV": 0.84, "emission_width_at_300_K_eV": 0.55}}}}, "agreement": "The functionals r²SCAN, HSE06 and DD-RSH-CAM agree that this defect can turn positive (a donor level), but not on whether it can also turn negative (an acceptor level): in r²SCAN it is stable at a charge of +3, +2, +1 and 0; in HSE06 and DD-RSH-CAM at +3, +2, +1, 0 and −1. A level counts here however deep it is, and needn't dope the crystal. Further charges may be stable in each. Of the levels that can be compared, (+1/0) differs most: r²SCAN, HSE06 and DD-RSH-CAM put it 56%, 50% and 53% of the way up their gaps, and differ by 6% of the gap. These results aren't independent: they share the structures that were supplied, the hybrids otherwise start from r²SCAN's structures and spins, or from each other's, and try no other charge, and r²SCAN takes HSE06's band edges. At a charge of +1 their spins differ, with a net moment of 2 μB in r²SCAN, 0 μB in HSE06 and 0 μB in DD-RSH-CAM.", "formation_energy_from_the_elements_in_mid_gap": {"about": "The guest comes from its element at 0 K, and any atom that it replaces returns to its own, so no compound limits their chemical potentials. The Fermi level is in the middle of HSE06's gap, and each method has its own lowest charge there. The elements have r²SCAN's structures and magnetic orders in each method, but for weak moments and moves worth under 0.05 eV, and any change that r²SCAN found in a larger supercell is added in each. Unless it's noted otherwise, the r²SCAN and rev-vdW-DF2 values are VASP's, shifted by our DFT code's difference from it on single points in r²SCAN. The HSE06 value comes from the same code and supercells as its levels, with no dispersion forces. The rev-vdW-DF2 value comes from single points in VASP on r²SCAN's structures and spins, at each charge within 0.5 eV of the lowest in r²SCAN. HSE06's and rev-vdW-DF2's formation energies haven't been checked against measurements.", "r²SCAN": {"program": "VASP, shifted towards our DFT code", "charge": 1, "energy_eV": 4.17}, "HSE06": {"program": "our DFT code", "charge": 1, "energy_eV": 4.41, "by_charge_with_fermi_level_at_valence_band_top_eV": {"+3": 1.97, "+2": 2.5, "+1": 3.3, "0": 4.42, "−1": 6.64}}, "rev-vdW-DF2": {"program": "VASP, shifted towards our DFT code", "charge": 1, "energy_eV": 4.29}, "agreement": {"on_the_sign": "they agree", "spread_eV": 0.24, "spread_as_percent_of_the_mean_size": 6}}, "explaining_quantities": {"about": "These are for the first supercell, and the charges that came out stable, except those whose energy is only an estimate. Each functional relaxes from the last one's structure, and stops once it's predicted to gain under 8 meV more (16 in r²SCAN, after its first step), so distances may be a few hundredths of an Å off its own minimum, or still the last one's. One k-point can split bonds that should be equal, by as much as 6% for a soft centre in a narrow gap, and so a splitting of that size doesn't show a real distortion. A guest's move off its site may be false too. Orbitals are Kohn–Sham ones at the supercell's one k-point, which misses the band edges, and count from that functional's own valence-band top with no correction for the cell's charge, so they aren't transition levels. The nearest atoms needn't all be bonded.", "host_band_edges_on_r²SCAN's_structure_with_the_mean_potentials_aligned": {"r²SCAN": {"valence_band_top_eV": 0.0, "conduction_band_bottom_eV": 1.72}, "HSE06": {"valence_band_top_eV": -0.49, "conduction_band_bottom_eV": 1.74}}, "host_static_permittivity_in_r²SCAN_principal_values": [9.9, 9.9, 9.9], "r²SCAN": {"moments_and_shares": "within VASP's atomic spheres", "by_charge": {"+3": {"nearest_atoms_Å": {"Si": [1.83, 1.89, 1.92, 1.93]}, "largest_move_of_a_host_atom_Å": 2.63, "the_cell's_moment_μB": 0, "highest_filled_orbital": {"eV": -0.28, "percent_on_the_guest": 1}, "lowest_empty_orbital": {"eV": 1.35, "percent_on_the_guest": 4}}, "+2": {"nearest_atoms_Å": {"Si": [1.84, 1.86, 1.91, 1.92]}, "largest_move_of_a_host_atom_Å": 2.61, "the_cell's_moment_μB": 1, "moment_on_the_guest_μB": 0.02, "highest_filled_orbital": {"eV": 0.76, "percent_on_the_guest": 3}, "lowest_empty_orbital": {"eV": 1.61, "percent_on_the_guest": 0}}, "+1": {"is_settled": false, "no_atom_moved_in_this_functional": true, "nearest_atoms_Å": {"C": [1.33], "Si": [1.76, 1.76, 2.63]}, "largest_move_of_a_host_atom_Å": 0.58, "the_cell's_moment_μB": 2, "moment_on_the_guest_μB": 0.41, "highest_filled_orbital": {"eV": 0.46, "percent_on_the_guest": 11}, "lowest_empty_orbital": {"eV": 1.09, "percent_on_the_guest": 44}}, "0": {"nearest_atoms_Å": {"C": [1.39], "Si": [1.7, 1.7, 2.61]}, "largest_move_of_a_host_atom_Å": 0.62, "the_cell's_moment_μB": 1, "moment_on_the_guest_μB": 0.04, "highest_filled_orbital": {"eV": 0.88, "percent_on_the_guest": 45}, "lowest_empty_orbital": {"eV": 2.43, "percent_on_the_guest": 1}}}}, "HSE06": {"moments_and_shares": "Hirshfeld's and Voronoi's, in our DFT code", "by_charge": {"+3": {"nearest_atoms_Å": {"Si": [1.83, 1.88, 1.92, 1.92]}, "largest_move_of_a_host_atom_Å": 2.63, "the_cell's_moment_μB": 0, "highest_filled_orbital": {"eV": -0.29, "percent_on_the_guest": 1}, "lowest_empty_orbital": {"eV": 2.1, "percent_on_the_guest": 3}}, "+2": {"nearest_atoms_Å": {"Si": [1.83, 1.86, 1.91, 1.92]}, "largest_move_of_a_host_atom_Å": 2.61, "the_cell's_moment_μB": 1, "moment_on_the_guest_μB": 0.03, "highest_filled_orbital": {"eV": 0.74, "percent_on_the_guest": 3}, "lowest_empty_orbital": {"eV": 2.44, "percent_on_the_guest": 0}}, "+1": {"nearest_atoms_Å": {"C": [1.33], "Si": [1.75, 1.76, 2.62]}, "largest_move_of_a_host_atom_Å": 0.64, "the_cell's_moment_μB": 0, "highest_filled_orbital": {"eV": 0.32, "percent_on_the_guest": 35}, "lowest_empty_orbital": {"eV": 1.97, "percent_on_the_guest": 11}}, "0": {"nearest_atoms_Å": {"C": [1.38], "Si": [1.7, 1.7, 2.62]}, "largest_move_of_a_host_atom_Å": 0.62, "the_cell's_moment_μB": 1, "moment_on_the_guest_μB": 0.1, "highest_filled_orbital": {"eV": 0.78, "percent_on_the_guest": 9}, "lowest_empty_orbital": {"eV": 2.96, "percent_on_the_guest": 1}}, "-1": {"nearest_atoms_Å": {"C": [1.41, 2.54], "Si": [1.61, 1.81]}, "largest_move_of_a_host_atom_Å": 0.55, "the_cell's_moment_μB": 0, "highest_filled_orbital": {"eV": 1.11, "percent_on_the_guest": 42}, "lowest_empty_orbital": {"eV": 3.01, "percent_on_the_guest": 1}}}}, "DD-RSH-CAM": {"moments_and_shares": "Hirshfeld's and Voronoi's, in our DFT code", "by_charge": {"+3": {"nearest_atoms_Å": {"Si": [1.82, 1.88, 1.91, 1.92]}, "largest_move_of_a_host_atom_Å": 2.63, "the_cell's_moment_μB": 0, "highest_filled_orbital": {"eV": -0.3, "percent_on_the_guest": 1}, "lowest_empty_orbital": {"eV": 2.42, "percent_on_the_guest": 3}}, "+2": {"nearest_atoms_Å": {"Si": [1.83, 1.85, 1.9, 1.91]}, "largest_move_of_a_host_atom_Å": 2.61, "the_cell's_moment_μB": 1, "moment_on_the_guest_μB": 0.03, "highest_filled_orbital": {"eV": 0.76, "percent_on_the_guest": 3}, "lowest_empty_orbital": {"eV": 2.73, "percent_on_the_guest": 0}}, "+1": {"nearest_atoms_Å": {"C": [1.32], "Si": [1.74, 1.75, 2.62]}, "largest_move_of_a_host_atom_Å": 0.63, "the_cell's_moment_μB": 0, "highest_filled_orbital": {"eV": 0.29, "percent_on_the_guest": 35}, "lowest_empty_orbital": {"eV": 2.28, "percent_on_the_guest": 10}}, "0": {"nearest_atoms_Å": {"C": [1.38], "Si": [1.69, 1.69, 2.62]}, "largest_move_of_a_host_atom_Å": 0.61, "the_cell's_moment_μB": 1, "moment_on_the_guest_μB": 0.1, "highest_filled_orbital": {"eV": 0.75, "percent_on_the_guest": 9}, "lowest_empty_orbital": {"eV": 3.19, "percent_on_the_guest": 1}}, "-1": {"nearest_atoms_Å": {"C": [1.4, 2.54], "Si": [1.61, 1.8]}, "largest_move_of_a_host_atom_Å": 0.54, "the_cell's_moment_μB": 0, "highest_filled_orbital": {"eV": 1.06, "percent_on_the_guest": 41}, "lowest_empty_orbital": {"eV": 3.24, "percent_on_the_guest": 1}}}}}, "structure": {"host": {"relaxed_in": "r²SCAN", "relaxed_by": "our DFT code", "cell": {"a": 4.357}, "sites": [["Si", "4a", 0, 0, 0], ["C", "4c", 0.25, 0.25, 0.25]], "starting_structure": "a measured one from the Crystallography Open Database"}, "defect_in_r²SCAN": {"supercell_vectors_Å": [[0.0, -4.357, 8.713], [8.713, 0.0, 4.357], [-4.357, 8.713, 0.0]], "the_16_nearest_atoms_from_the_guest_by_charge_Å": {"+3": [["Si", 1.0, 0.93, -1.22], ["Si", -1.08, -1.08, -1.1], ["Si", -1.05, 1.17, 1.1], ["Si", 1.14, -1.07, 1.12], ["C", 2.18, 1.6, 0.03], ["C", -2.11, -2.11, 0.03], ["C", -2.11, 0.06, -2.16], ["C", -2.09, 0.06, 2.17], ["C", 0.07, -2.1, -2.16], ["C", 0.04, -2.12, 2.18], ["C", 2.21, -2.09, 0.0], ["C", -2.11, 2.23, 0.0], ["C", 0.06, 2.21, -2.14], ["C", 0.08, 2.23, 2.16], ["C", 2.2, 0.01, 2.23], ["C", 2.24, 0.01, -2.2]], "+2": [["Si", 1.04, 0.96, -1.17], ["Si", -1.05, -1.07, -1.1], ["Si", -1.02, 1.19, 1.09], ["Si", 1.18, -1.03, 1.11], ["C", 2.23, 1.59, 0.03], ["C", -2.09, -2.09, 0.02], ["C", -2.06, 0.09, 2.17], ["C", -2.07, 0.08, -2.16], ["C", 0.11, -2.08, -2.17], ["C", 0.08, -2.09, 2.17], ["C", 2.24, -2.05, -0.01], ["C", -2.08, 2.25, -0.01], ["C", 0.1, 2.24, -2.13], ["C", 0.11, 2.27, 2.14], ["C", 2.27, 0.04, -2.2], ["C", 2.26, 0.04, 2.21]], "+1, not settled": [["C", 0.02, -0.05, 1.33], ["Si", 1.19, 1.16, -0.56], ["Si", -1.17, -1.2, -0.56], ["Si", -1.17, 1.16, 2.05], ["C", 0.01, 2.22, -1.5], ["Si", 1.22, -1.22, 2.06], ["C", -2.23, -0.02, -1.5], ["C", 2.24, -0.03, -1.49], ["C", 0.02, -2.27, -1.48], ["Si", -1.09, 1.08, -2.54], ["Si", 1.11, -1.13, -2.53], ["C", 2.15, 2.12, 0.73], ["C", -2.11, -2.16, 0.74], ["C", -2.14, 2.13, 0.77], ["C", 2.18, -2.19, 0.77], ["Si", -1.07, 3.25, -0.34]], "0": [["C", -0.03, 0.04, 1.39], ["Si", -1.16, -1.11, -0.54], ["Si", 1.11, 1.17, -0.54], ["Si", 1.14, -1.12, 2.06], ["Si", -1.2, 1.21, 2.06], ["C", 2.21, 0.04, -1.5], ["C", -0.04, -2.22, -1.49], ["C", -2.28, 0.03, -1.49], ["C", -0.03, 2.28, -1.49], ["Si", 1.07, -1.08, -2.51], ["Si", -1.14, 1.13, -2.52], ["C", -2.15, -2.1, 0.75], ["C", 2.12, -2.12, 0.78], ["C", 2.1, 2.16, 0.74], ["C", -2.19, 2.2, 0.78], ["Si", 3.21, -1.04, -0.34]]}}}, "notes": {"on all the methods": ["Charges from +3 to −3 were calculated, in a supercell of 72 atoms whose images lie 9.7 Å apart. There, at one mean-value k-point, away from Γ, VASP relaxed 102 defect structures with PBEsol, and then, with r²SCAN, the best at each charge that the defect held. A relaxation stops, often at its first step in the second functional, once it is predicted to gain under 4 meV more in the first or 8 meV in the second (16 after its first step), and that gain is counted. One that runs out of steps may have up to 50 meV left. The size correction (after Kumagai and Oba) uses a static permittivity of 9.9. Of the structures in PBEsol, 60 began from random places, at charges of +3, +2, +1, 0 and −1. Where PBEsol left other forms near the best there, the lowest few were relaxed in r²SCAN too. Last, three in PBEsol began from the best structure of a nearby charge. That stage, with its finds carried to nearby charges, lowered the first supercell's own state by 0.21 eV at 0. After all that, two more structures were supplied, since other runs of ours suggested a lower state or a further stable charge. At +3 and +2 there were two that we had reached by relaxations, at this charge or others, from a starting structure with the guest in a host atom's place and that atom beside it. Each was relaxed in r²SCAN in the first supercell and, if it was sound there, in the larger one, which decides. That lowered r²SCAN's own state by 1.37 eV at +3 and 0.38 eV at +2. Each form that we had reached so was also tried in PBEsol at any nearby charge where it seemed promising, and only the best were supplied.", "But for what was supplied, only its likeliest places and some random ones were calculated, so a lower one may have been missed.", "A guest that takes a host atom's site, and leaves that atom between the others, can count as this defect too, but the search often misses such forms. The values aren't compared with those of the two as separate defects, which may cost less.", "At a charge of +3 and +2 it has in effect taken one C's site in the first supercell, so the atom without a site is the host's.", "Only the nearest neighbours are listed, so longer bonds may be left out.", "Every value leaves out spin–orbit coupling, which in r²SCAN hardly changes the host's gap.", "The host was relaxed with its symmetry kept. On a coarser k-mesh that both codes took, VASP's gap with the supercell's PAW files differs from our DFT code's in HSE06 by +0.004 eV (+0.2%), and in DD-RSH-CAM by +0.025 eV (+1.0%).", "DD-RSH-CAM's share of exact exchange comes from the electronic permittivity in r²SCAN, and wasn't made self-consistent. Fitted to the screening in the random-phase approximation on r²SCAN's bands, its inverse range is 1.45 Å⁻¹.", "The search can still miss a lower structure. In 91 settled defects of a random sample, twelve further random starting structures at each charge that they held lowered the least energy at some Fermi level by over 0.1 eV in 11, in r²SCAN's first supercell. The median of those falls was 0.4 eV (17% of the gap), and the largest 1.9 eV. Counting unstable charges too, 27 of 424 states fell by over 0.1 eV. This record's values include no such further random structures.", "At a charge of 0, the stage with random starts replaced the search's earlier state, for a gain of under 0.5 eV. That earlier state didn't go on to any larger supercell or hybrid, where it could be the lower. ", "To scale any error here, 0.1 eV is 4.5% of this crystal's gap in HSE06. The tests and other runs of ours that the methods' notes cite mostly used earlier builds of the programs."], "on r²SCAN": ["Aligned by the mean electrostatic potential, HSE06's valence-band top lies 0.49 eV below r²SCAN's, and its conduction-band bottom 0.01 eV above r²SCAN's, whose gap is 1.72 eV with the supercell's settings. Unless it is said below, a deep level stays put while those edges move, so its depth changes by that edge's shift.", "With r²SCAN, VASP also relaxed the states that are stable or nearly so in a larger supercell, of 144 atoms whose images lie 12.7 Å apart, and corrected them likewise. That changed their energies by +0.07 eV at +3, 0.00 eV at +2, −0.03 eV at +1, −0.02 eV at 0 and +0.10 eV at −1. The results include those changes, while the structures and the relaxation that follows a capture are the first cell's. Any other charge takes the change of the nearest one that was repeated. Counting from the valence-band top, the first cell alone gave (+3/+2) at 0.70 eV; (+2/+1) at 0.95 eV; (+1/0) at 1.24 eV.", "No negative state was found to be stable in the gap (though the crossing (0/−1) lies only 0.14 eV inside the conduction band).", "At a charge of 0, with one unpaired electron and 63% of the atoms' spin on one C, it has 1 C at 1.39 Å. At a charge of +1, with two unpaired electrons and 71% of the atoms' spin on one C and one N, it has 1 C at 1.33 Å. At a charge of +2, with one unpaired electron and 66% of the atoms' spin on two C, it has 4 Si at 1.84 to 1.92 Å, and one C atom has moved 2.6 Å away from it, and two C have formed a bond of 1.32 Å. At a charge of +3, it has 4 Si at 1.83 to 1.93 Å, and one C atom has moved 2.6 Å away from it, and two C have formed a bond of 1.27 Å.", "From its element at 0 K, whatever else that would form, it costs 1.79 eV less.", "At a charge of 0 the defect can capture a hole from the valence-band top, which frees 1.25 eV. The atoms then move, by 0.7 amu^½ Å in mass-weighted distance, and give 0.41 eV to phonons, so the emission peaks at 0.84 eV. Of that relaxation, 0.10 eV is the correction for the cell's size, mostly for the ions' polarisation beyond it. The motion and its forces are only those within the cell. By the forces that set off that motion, the phonons' mean energy is 107 meV, and so the Huang–Rhys factor is 3.9. That makes the band 0.50 eV wide at half its height in the cold, and 0.50 eV at 300 K. The two states' parabolas cross 0.42 eV up, which is the classical barrier to capture without light. Any error in HSE06's gap passes into these energies. Stiff modes rule the phonons' mean energy, so the Huang–Rhys factor is a lower bound. In our tests of an earlier version of this method in GaN, emission peaks were 0.15 to 0.9 eV too low, or 4 to 26% of its gap.", "The spin isn't settled, since in the first supercell, with no unpaired electrons the charge of +1 lies only about 0.06 eV higher than with two. The study stops at a charge of +3, though the defect may have more electrons to lose. So a level may be missing, and the formation energy too high where the Fermi level is low.", "With the Fermi level at the valence-band top, the formation energy is 13.16 eV at a charge of −2 and 15.89 eV at −3. By these runs those charges are never stable, and in a larger cell the defect may not keep them.", "N₂ is taken as no richer than at 1000 K and 1 bar, and all else is at 0 K.", "The size correction reaches 1.9 eV in the first supercell, so the energy at a charge of +3 is less sure.", "The chemical potentials rest on energies at 0 K in r²SCAN, by our DFT code, of the elements, the host and any competing phases, each relaxed within its symmetry and searched for lower magnetic states in small cells. Those phases were picked from lists of known and predicted crystals by earlier calculations and learned potentials' estimates, so one may have been missed. Unmeasured cells that seem to be only the host with a little of the guest weren't counted."], "on HSE06": ["Our DFT code then relaxed the perfect cell and ten of the defect's structures in HSE06, on the same lattice. The perfect cell's atoms hardly moved. The valence-band top is the perfect cell's highest level, moved by HSE06's step from its k-point to the true top, and the gap of 2.2 eV is HSE06's by our DFT code.", "At each structure's end our DFT code searched for a lower electronic state, with the net spin free. The atoms were held in that search, so it can miss a state that is lower only once they have moved. For the states that count it found none more than 0.03 eV lower.", "Last, this hybrid relaxed the defect straight from each supplied structure. At +3 and +2 that gave the state that counts, whose gain on relaxing is from there.", "With r²SCAN, VASP also relaxed the states that are stable or nearly so in a larger supercell, of 144 atoms whose images lie 12.7 Å apart, and corrected them likewise. That changed their energies by +0.07 eV at +3, 0.00 eV at +2, −0.03 eV at +1, −0.02 eV at 0 and +0.10 eV at −1. HSE06 wasn't run in that cell, and its energies at those charges are given the same changes. Any other charge takes the change of the nearest one that was repeated.", "As the Fermi level rises through the gap, the defect's charge goes from +3 to +2, then +1, then 0, then −1. (+3/+2) lies 0.53 eV above the valence-band top and 1.69 eV below the conduction-band bottom. (+2/+1) lies 0.80 eV above the valence-band top and 1.43 eV below the conduction-band bottom. (+1/0) lies 1.12 eV above the valence-band top and 1.10 eV below the conduction-band bottom. (0/−1) lies 2.22 eV above the valence-band top and 0.01 eV below the conduction-band bottom.", "Counting from the valence-band top, the study from r²SCAN's energies, in the same gap, has (+3/+2) at 0.63 eV; (+2/+1) at 0.92 eV; (+1/0) at 1.25 eV.", "At a charge of −1, it has 1 C at 1.41 Å and 1 Si at 1.61 Å. At a charge of 0, with one unpaired electron and 51% of the atoms' spin on one C, it has 1 C at 1.38 Å. At a charge of +1, it has 1 C at 1.33 Å. At a charge of +2, with one unpaired electron and 57% of the atoms' spin on two C, it has 4 Si at 1.83 to 1.92 Å, and one C atom has moved 2.6 Å away from it, and two C have formed a bond of 1.32 Å. At a charge of +3, it has 4 Si at 1.83 to 1.92 Å, and one C atom has moved 2.6 Å away from it, and two C have formed a bond of 1.27 Å.", "The defect's own relaxation in HSE06 gained 0.02 eV at +3, 0.01 eV at +2, 0.01 eV at +1, 0.00 eV at 0, 0.01 eV at −1, 0.00 eV at −2 and 0.00 eV at −3.", "At a charge of 0 the defect can capture a hole from the valence-band top, which frees 1.12 eV. The atoms then move, by 0.8 amu^½ Å in mass-weighted distance, and give 0.44 eV to phonons, so the emission peaks at 0.68 eV. Of that relaxation, 0.10 eV is the correction for the cell's size, mostly for the ions' polarisation beyond it. The motion and its forces are only those within the cell. By the forces that set off that motion, the phonons' mean energy is 116 meV, and so the Huang–Rhys factor is 3.8. That makes the band 0.53 eV wide at half its height in the cold, and 0.54 eV at 300 K. The two states' parabolas cross 0.26 eV up, which is the classical barrier to capture without light. Any error in HSE06's gap passes into these energies. Stiff modes rule the phonons' mean energy, so the Huang–Rhys factor is a lower bound. This hybrid's light, as it's calculated here, wasn't checked against measurement.", "The study stops at a charge of +3, though the defect may have more electrons to lose. So a level may be missing where the Fermi level is low.", "The level (0/−1) lies so near the conduction-band bottom that the charge −1 may not be stable.", "The search can miss holes that are trapped on separate anions, and the hybrid was given a further start for them only where its notes say so, on one choice of atoms. So a state with several holes may lie lower than any here, by some tenths of an eV or more, which would move or add levels on the valence band's side."], "on DD-RSH-CAM": ["Our DFT code then relaxed the perfect cell and eleven of the defect's structures in DD-RSH-CAM, on the same lattice. The perfect cell's atoms hardly moved. The valence-band top is the perfect cell's highest level, moved by DD-RSH-CAM's step from its k-point to the true top, and the gap of 2.4 eV is DD-RSH-CAM's by our DFT code. DD-RSH-CAM's share of exact exchange falls from 100% at short range to 15% at long range, which is the inverse of the crystal's electronic permittivity, and is half way between at 0.3 Å.", "At each structure's end our DFT code searched for a lower electronic state, with the net spin free. The atoms were held in that search, so it can miss a state that is lower only once they have moved. For the states that count it found none more than 0.03 eV lower.", "At a charge of +1 the defect was also relaxed from the structure and spin that it has in HSE06, which gave the state that counts, whose gain on relaxing is from there. Last, this hybrid relaxed the defect straight from each supplied structure. At +3 and +2 that gave the state that counts, whose gain on relaxing is from there.", "With r²SCAN, VASP also relaxed the states that are stable or nearly so in a larger supercell, of 144 atoms whose images lie 12.7 Å apart, and corrected them likewise. That changed their energies by +0.07 eV at +3, 0.00 eV at +2, −0.03 eV at +1, −0.02 eV at 0 and +0.10 eV at −1. DD-RSH-CAM wasn't run in that cell, and its energies at those charges are given the same changes. Any other charge takes the change of the nearest one that was repeated.", "As the Fermi level rises through the gap, the defect's charge goes from +3 to +2, then +1, then 0, then −1. (+3/+2) lies 0.71 eV above the valence-band top and 1.73 eV below the conduction-band bottom. (+2/+1) lies 0.91 eV above the valence-band top and 1.53 eV below the conduction-band bottom. (+1/0) lies 1.29 eV above the valence-band top and 1.15 eV below the conduction-band bottom. (0/−1) lies 2.41 eV above the valence-band top and 0.04 eV below the conduction-band bottom.", "Counting from the valence-band top, the study from r²SCAN's energies, in HSE06's gap of 2.2 eV, has (+3/+2) at 0.63 eV; (+2/+1) at 0.92 eV; (+1/0) at 1.25 eV. That puts (+3/+2) 1.60 eV, (+2/+1) 1.31 eV and (+1/0) 0.98 eV below HSE06's conduction-band bottom.", "At a charge of −1, it has 1 C at 1.40 Å and 1 Si at 1.61 Å. At a charge of 0, with one unpaired electron and 51% of the atoms' spin on one C, it has 1 C at 1.38 Å. At a charge of +1, it has 1 C at 1.32 Å. At a charge of +2, with one unpaired electron and 57% of the atoms' spin on two C, it has 4 Si at 1.83 to 1.91 Å, and one C atom has moved 2.6 Å away from it, and two C have formed a bond of 1.32 Å. At a charge of +3, it has 4 Si at 1.82 to 1.92 Å, and one C atom has moved 2.6 Å away from it, and two C have formed a bond of 1.27 Å.", "The defect's own relaxation in DD-RSH-CAM gained 0.02 eV at +3, 0.01 eV at +2, 0.01 eV at +1, 0.01 eV at 0, 0.01 eV at −1, 0.00 eV at −2 and 0.01 eV at −3.", "At a charge of 0 the defect can capture a hole from the valence-band top, which frees 1.29 eV. The atoms then move, by 0.8 amu^½ Å in mass-weighted distance, and give 0.45 eV to phonons, so the emission peaks at 0.84 eV. Of that relaxation, 0.10 eV is the correction for the cell's size, mostly for the ions' polarisation beyond it. The motion and its forces are only those within the cell. By the forces that set off that motion, the phonons' mean energy is 118 meV, and so the Huang–Rhys factor is 3.8. That makes the band 0.54 eV wide at half its height in the cold, and 0.55 eV at 300 K. The two states' parabolas cross 0.40 eV up, which is the classical barrier to capture without light. Any error in DD-RSH-CAM's gap passes into these energies. Stiff modes rule the phonons' mean energy, so the Huang–Rhys factor is a lower bound. This hybrid's light, as it's calculated here, wasn't checked against measurement.", "The study stops at a charge of +3, though the defect may have more electrons to lose. So a level may be missing where the Fermi level is low.", "The charge +2 is stable by only 0.10 eV, which is within this method's error, so it may not be stable at all. The level (0/−1) lies so near the conduction-band bottom that the charge −1 may not be stable.", "The search can miss holes that are trapped on separate anions, and the hybrid was given a further start for them only where its notes say so, on one choice of atoms. So a state with several holes may lie lower than any here, by some tenths of an eV or more, which would move or add levels on the valence band's side."]}, "run_times": ["HSE06 single point, with a search for lower states, in our DFT code, 2 runs (72 to 73 atoms): 10 to 14 s each on one H200.", "HSE06 relaxation, with a search for lower states, in our DFT code, 3 runs (72 to 73 atoms): 11 to 17 s each on one H100.", "HSE06 band edges of the host in our DFT code (2 atoms): 9 s on 16 vCPUs (AMD EPYC).", "HSE06 relaxation, with a search for lower states, in our DFT code, 8 runs (73 atoms): 11 to 28 s each on one H200.", "DD-RSH-CAM single point, with a search for lower states, in our DFT code (72 atoms): 29 s on one H100.", "DD-RSH-CAM relaxation, with a search for lower states, in our DFT code, 3 runs (72 to 73 atoms): 14 to 23 s each on one H100.", "DD-RSH-CAM band edges of the host in our DFT code (2 atoms): 8 s on 16 vCPUs (AMD EPYC).", "DD-RSH-CAM relaxation, with a search for lower states, in our DFT code, 9 runs (73 atoms): 16 to 44 s each on one H200.", "HSE06 relaxation, with a search for lower states, in our DFT code (73 atoms): 406 s on 8 vCPUs (Intel Xeon).", "DD-RSH-CAM single point, with a search for lower states, in our DFT code (73 atoms): 13 s on one H200.", "DD-RSH-CAM relaxation, with a search for lower states, in our DFT code (73 atoms): 698 s on 8 vCPUs (AMD EPYC).", "HSE06 single point of a reference in our DFT code (2 atoms): 8 s on 8 vCPUs (AMD EPYC).", "r²SCAN single point, with a search for lower states, in our DFT code, 5 runs (72 to 73 atoms): 25 to 101 s each on 8 vCPUs (AMD EPYC, AMD EPYC 9755).", "r²SCAN single point of a reference in our DFT code (2 atoms): 3 s on 8 vCPUs (AMD EPYC).", "G₀W₀ of the host in our DFT code (2 atoms): 9 s on 16 vCPUs (Intel Xeon).", "G₀W₀ of a doped supercell in our DFT code (73 atoms): 137 s on 16 vCPUs (AMD EPYC 9755)."]}